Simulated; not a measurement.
{"formula": "Sr4NiSb3O12", "space_group": "Im-3m", "property": "orbital make-up of the electronic states", "method": {"name": "r²SCAN+U (U = 2.4 eV on Ni), with Löwdin's projections of the states", "program": "our DFT code", "known_error": "In our tests on eleven compounds of Cr to Ni, VASP's U, which acts on other orbitals than our DFT code's, gave the d states 1 to 9 points more of the valence edge, in one made the lowest empty state another band's, and moved the d states' centre up by up to 0.4 eV and the anion's p down by up to 0.6 in the five where those were compared, while another choice of orbitals often changes a share by 10 to 60% of itself."}, "notes": ["Our DFT code projects the states on free atoms' orbitals, made orthogonal by Löwdin's method, and our own script averages over energy, so counts and shares are approximate.", "A shell's centre is the mean energy of the middle 80% of its filled states, over all its element's atoms, and its marks are the means around their 10% and 90% points. Its count includes its share of the bonds, so a formally empty shell has one too.", "Energies are from the Fermi level, and states are counted down to −12 eV, or −17 for Sb 5s. A shell may have gaps between its marks, so its centre is a mean and needn't be a level. Weight in a distant band can pull a mark far out, and the centre too.", "The U lowers the filled states of the shell that it acts on and raises the empty ones, so these figures depend on its size.", "Densities of states are of both spins, and are converged to about 5%, except beside narrow peaks and in dips. Those at the Fermi level are averaged over about 0.1 eV, so beside a steep edge they take in its tail.", "The rest of the states lies in shells that aren't named, such as most elements' outer s, or in no orbital, as between the atoms. Most metals' empty p shells aren't projected on, so their neighbours' counts and shares take in part of that weight.", "The empty d shell of Sr is projected on for the shares, and not for the counts.", "The d shell of Sr is wide enough to take in part of the neighbours' states, so its weight at the Fermi level can be too high.", "These states are calculated without spin–orbit coupling, which would split Sb 5p.", "The remaining notes are on the crystal's structure and ground state.", "r²SCAN+U can choose the wrong magnetic order, or give one to a crystal that really has none."], "caution": "Some of these results are doubtful; see the notes after them.", "structure": {"cell": {"a": 8.088}, "sites": [["Sr", "8c", 0.25, 0.25, 0.25], ["Ni", "2a", 0, 0, 0], ["Sb", "6b", 0, 0.5, 0.5], ["O", "12d", 0.25, 0, 0.5], ["O", "12e", 0.2577, 0, 0]], "relaxed_in": "r²SCAN+U (U = 2.4 eV on Ni)", "starting_structure": "a calculated one from the Alexandria database"}, "values": {"filled_shells": {"Ni 3d": {"electrons_per_atom": 8.2, "centre_eV": -5.15, "lower_mark_eV": -7.5, "upper_mark_eV": -3.5}, "Sb 5s": {"electrons_per_atom": 0.8, "centre_eV": -10.02, "lower_mark_eV": -12.9, "upper_mark_eV": -0.9}, "Sb 5p": {"electrons_per_atom": 1.1, "centre_eV": -8.07, "lower_mark_eV": -10.2, "upper_mark_eV": -5.2}, "O 2p": {"electrons_per_atom": 5.1, "centre_eV": -5.44, "lower_mark_eV": -8.2, "upper_mark_eV": -3.7}}, "states_at_the_fermi_level_per_eV_per_atom": 0.11, "mean_states_per_eV_per_atom_in_ranges_from_the_fermi_level": {"−1.5 to 0 eV": 0.032, "−0.3 to 0 eV": 0.07, "0 to 0.3 eV": 0.12, "0 to 1.5 eV": 0.1}, "shares_at_the_fermi_level_percent": {"Sb 5s": 34, "O 2p": 29, "Ni 3d": 20, "Sb 5p": 4, "the rest": 13}, "states_at_the_fermi_level_per_eV_per_atom_of_its_element": {"Sr 4d": 0.003, "Ni 3d": 0.43, "Sb 5s": 0.25, "Sb 5p": 0.029, "O 2p": 0.052}}, "ground_state": {"method": "r²SCAN+U", "program": "our DFT code", "energy_above_hull_meV_per_atom": 82, "magnetic_order": "ferromagnetic"}, "notes_on_the_results": {"notes": ["What a shell has below the lowest energy that is counted, as in the 2s bands of N, O and F, is left out, so its count can be short. That limit may run through a band here, so the marks and centres of Sb 5p may depend on it.", "Within 1.5 eV of the Fermi level the density of states, per eV and atom and averaged over about 0.1 eV, is highest (0.15) at +1.35 eV. Within 1.5 eV of the Fermi level it is lowest (0.008) at the lower end of that range.", "The remaining notes are on the crystal's structure and ground state.", "The lowest calculated mixture of competing phases rests on the fitted energy of Ni, with which that metal's compounds are usually off by 0.1 eV for each of its atoms, and seldom by over 0.3. Alloys and other metal-rich compounds of Ni are left out in r²SCAN+U, and one of them might lower the mixture.", "The electrons with a U may settle in several states, and this is the lowest that a search found in this cell.", "The ground state's Fermi level lies about 1.8 eV above a gap of about 1.4 eV, with 1 electron between them for every 20 atoms.", "The crystal comes out as a metal with its U, which suits insulators: a U favours moments, and an order of charges or orbitals that would open a gap can be missed."]}, "run_times": {"this_property": ["Our DFT code, r²SCAN+U single point with density of states, 2 runs (20 atoms, 6×6×6 k-mesh, 12×12×12 k-mesh for the density of states, spin-polarised): 91 s to 1.8 min each on 16 vCPUs (AMD EPYC).", "Of these, the runs added for the analysis of the shells (methods run: r²SCAN+U) used 24 vCPU-minutes.", "Of these, the runs added for the analysis of the Fermi level (methods run: r²SCAN+U) used 29 vCPU-minutes.", "A calculation may also rest on runs that weren't added for it."]}}